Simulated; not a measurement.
{"formula": "MgS", "space_group": "R3m", "property": "orbital make-up of the electronic states", "method": {"name": "r²SCAN, with Löwdin's projections of the states", "program": "our DFT code", "known_error": "In our tests on 61 crystals, our DFT code and VASP agreed within 0.05 eV on a centre and 1 point on a share nine times in ten, but another choice of orbitals often changes a share by 10 to 60% of itself, and typically moves a centre by 0.1 eV, or by 0.3 for an early metal's d and 0.7 for a metal's p."}, "notes": ["Our DFT code projects the states on free atoms' orbitals, made orthogonal by Löwdin's method, and our own script averages over energy, so counts and shares are approximate.", "A shell's centre is the mean energy of the middle 80% of its filled states, over all its element's atoms, and its marks are the means around their 10% and 90% points. Its count includes its share of the bonds, so a formally empty shell has one too.", "Energies are from the valence-band top, and states are counted down to −17 eV. A shell may have gaps between its marks, so its centre is a mean and needn't be a level. Weight in a distant band can pull a mark far out, and the centre too.", "The shares of the highest filled and the lowest empty state are means over any states that are degenerate with them. Those within 0.3 eV can differ, since a flatter band nearby can outweigh that state.", "The remaining notes are on the crystal's structure and ground state.", "The gap in r²SCAN is typically 20 to 30% too narrow, by our tests."], "caution": "Some of these results are doubtful; see the notes after them.", "values": {"filled_shells": {"S 3p": {"electrons_per_atom": 5.5, "centre_eV": -1.32, "lower_mark_eV": -2.7, "upper_mark_eV": -0.4}}, "shares_within_0.3_eV_of_the_valence_band_top_percent": {"S 3p": 98, "the rest": 2}, "shares_within_0.3_eV_of_the_conduction_band_bottom_percent": {"S 3p": 3, "the rest": 97}, "shares_of_the_highest_filled_state_percent": {"S 3p": 98, "the rest": 2}, "shares_of_the_lowest_empty_state_percent": {"the rest": 100}}, "structure": {"cell": {"a": 4.021, "c": 77.766}, "sites": [["Mg", "3a", 0, 0, 0], ["Mg", "3a", 0, 0, 0.0832], ["Mg", "3a", 0, 0, 0.1664], ["Mg", "3a", 0, 0, 0.2496], ["Mg", "3a", 0, 0, 0.6248], ["Mg", "3a", 0, 0, 0.7083], ["Mg", "3a", 0, 0, 0.7915], ["Mg", "3a", 0, 0, 0.8747], ["S", "3a", 0, 0, 0.0316], ["S", "3a", 0, 0, 0.1148], ["S", "3a", 0, 0, 0.198], ["S", "3a", 0, 0, 0.2812], ["S", "3a", 0, 0, 0.6564], ["S", "3a", 0, 0, 0.7398], ["S", "3a", 0, 0, 0.823], ["S", "3a", 0, 0, 0.9062]], "relaxed_in": "r²SCAN", "starting_structure": "a guess, made by putting other elements into another crystal's structure, and relaxing or resizing it with learned potentials"}, "ground_state": {"method": "r²SCAN", "program": "our DFT code", "energy_above_hull_meV_per_atom": 25, "magnetic_order": "none"}, "notes_on_the_results": {"notes": ["The rest of the states lies in shells that aren't named, such as most elements' outer s, or in no orbital, as between the atoms. At the conduction-band bottom it is so large that the named shells are a poor description. Most metals' empty p shells aren't projected on, so their neighbours' counts and shares take in part of that weight.", "The remaining notes are on the crystal's structure and ground state.", "The crystal lies 25 meV per atom above another structure of this formula, a measured one (COD 9008672) in space group Fm-3m."]}, "run_times": {"this_property": ["Our DFT code, r²SCAN single point with density of states (16 atoms, 7×7×7 k-mesh, 16×16×16 k-mesh for the density of states): 1.9 min on 16 vCPUs (AMD EPYC)."]}}